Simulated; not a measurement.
{"formula": "BaCa6O(PO4)4", "space_group": "R-3m", "property": "effective masses", "method": {"name": "r²SCAN without spin–orbit coupling or phonons, as the bare bands' conductivity masses, averaged over each edge's carriers at 300 K", "program": "The DFT code and BoltzTraP2 26.3.1", "known_error": "We have no test on bands as narrow as its holes', whose masses depend strongly on the functional, and whose real carriers often hop as small polarons, while in our tests the electrons' masses of 12 semiconductors were 8% off HSE06's."}, "notes": ["A carrier's mass is the harmonic mean over directions.", "The distance to the next band is the least at one k-point, among the states within 0.1 eV of the edge.", "Values are capped at 50 mₑ. A heavier mass is only rough, and the interpolation's noise can make it far too light.", "Coordinates of k are in the reciprocal axes of the conventional cell.", "The remaining notes are on the crystal's structure and ground state.", "A measured crystal that otherwise matches it is reported with a distortion to a lower symmetry, which the calculated one lacks.", "The gap in r²SCAN is typically 20 to 30% too narrow, by our tests."], "structure": {"cell": {"a": 7.094, "c": 25.054}, "sites": [["Ba", "3a", 0, 0, 0], ["Ca", "18h", 0.1553, 0.8447, 0.4361], ["P", "6c", 0, 0, 0.1334], ["P", "6c", 0, 0, 0.317], ["O", "3b", 0, 0, 0.5], ["O", "6c", 0, 0, 0.1951], ["O", "6c", 0, 0, 0.3792], ["O", "18h", 0.1174, 0.8826, 0.7048], ["O", "18h", 0.1187, 0.8813, 0.1146]], "relaxed_in": "r²SCAN", "starting_structure": "a measured one from the Crystallography Open Database"}, "values": {"electron_mass_mₑ": 0.65, "electron_masses_by_direction_mₑ": {"in the ab plane": 0.67, "along c": 0.62}, "electron_density_of_states_mass_mₑ": 0.63, "effective_density_of_conduction_states_at_300_K_per_cm3": 1.3e+19, "conduction_bottom_at": "Γ", "distance_to_the_next_conduction_band_eV": 0.97, "hole_mass_mₑ": 15, "hole_masses_by_direction_mₑ": {"in the ab plane": 9.8, "along c": "over 50"}, "hole_density_of_states_mass_mₑ": 26, "effective_density_of_valence_states_at_300_K_per_cm3": 3.3e+21, "valence_top_at": "zone-boundary point k = (0, 0.5, 1)", "distance_to_the_next_valence_band_eV": 0.0}, "ground_state": {"method": "r²SCAN", "program": "dft", "energy_above_hull_meV_per_atom": 0, "magnetic_order": "none"}, "notes_on_the_results": {"notes": ["The valence band comes within 0.02 eV of its top at Γ too.", "Holes, whose edge lies at the zone-boundary point k = (0, 0.5, 1): 9.79 mₑ in the ab plane and 1200 along c, with a harmonic mean of 14.6. Their band comes within 0.02 eV of that edge at Γ, where the gap counts as direct. Their density-of-states mass, with all bands and valleys, is 25.7 mₑ. At the edge's own wavevector, the next band lies 0.20 eV lower. Among the states within 0.1 eV of the edge, that vertical distance falls to zero.", "The remaining notes are on the crystal's structure and ground state.", "The crystal's relaxation began in space group C2/m with 28 atoms in the primitive cell, and ended within 0.03 Å of the higher symmetry of space group R-3m."]}, "run_times": {"this_property": ["r²SCAN single point with band energies, 5 runs (28 atoms, 30 k-points): from 12 s (bands at 46 k-points) to 55 s (bands at 320 k-points) on 16 vCPUs (AMD EPYC), summing to 3.1 min.", "r²SCAN single point with band energies (28 atoms, 30 k-points, bands at 1 k-point): 26 s on 4 vCPUs (Intel Xeon).", "BoltzTraP2, band interpolation and Boltzmann transport (28 atoms, 4 bands, 480 irreducible k-points): 4 s on 4 vCPUs (AMD EPYC).", "Together these used 51 vCPU-minutes."]}}